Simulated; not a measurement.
{"formula": "ScPt3", "space_group": "Pm-3m", "property": "optical response and colour of a metal", "method": {"name": "r²SCAN", "program": "dft", "known_error": "In our tests on 21 metals, its reflectance near 633 nm missed the measured one by 4 percentage points in the median, but by 19 to 28 in copper, TiN and AuAl₂, and in an earlier test by 38 in VN."}, "notes": ["The spectrum is that of independent particles, without local fields or spin–orbit coupling. The free electrons' damping isn't calculated, but taken as 0.1 eV. The transitions between bands are smeared by 0.1 eV, and their lifetimes, which would smooth peaks and dips, are left out.", "A reflectance is a flat surface's at normal incidence, and the colour is that of its mirror reflection in daylight. They and ε are means over polarisations. The film is free-standing and has that mean ε, and the sunlight is AM1.5G. The sphere is far smaller than the wavelength, and a value for a range is a mean over photon energy.", "The lowest plasmon is taken as the first energy at which ε₁ rises through zero with an ε₂ under 2, or under 5 if that zero is sharp. The strongest peak of energy loss can lie far higher. Over 8 eV ε₁ often grazes zero, so the plasmon can be many eV wide, and another zero could have counted. Its energy hasn't been tested against measurement."], "values": {"unscreened_plasma_energy_of_free_electrons_eV": 4.95, "lowest_plasmon_eV": 11.65, "interband_onset_eV": null, "reflectance_percent": {"450 nm": 61, "550 nm": 62, "633 nm": 53, "650 nm": 53}, "permittivity_at_633_nm": {"ε1": 22, "ε2": 26}, "interband_ε2": {"0.5 eV": 13, "0.75 eV": 30, "1 eV": 20, "1.25 eV": 19, "1.5 eV": 19, "2 eV": 27, "3 eV": 31, "5 eV": 8.7}, "colour_CIELAB": {"L*": 82, "a*": -3, "b*": -2, "C*": 3}, "sunlight_absorbed_by_an_opaque_piece_percent": 43, "daylight_through_a_10_nm_film_percent": 11, "absorption_of_a_small_sphere_in_water_um2_per_um3": {"400 to 700 nm": 6.8, "700 to 1350 nm": 4.5}, "mean_interband_ε2_from_800_to_2500_nm": 21}, "structure": {"cell": {"a": 3.978}, "sites": [["Sc", "1a", 0, 0, 0], ["Pt", "3c", 0, 0.5, 0.5]], "relaxed_in": "r²SCAN", "starting_structure": "a measured one from the Crystallography Open Database"}, "ground_state": {"method": "r²SCAN", "program": "dft", "energy_above_hull_meV_per_atom": 0, "magnetic_order": "none"}, "notes_on_the_results": {"notes": ["The mean ε₁ first rises through zero at 1.01 eV, but with an ε₂ of 22 that is too damped to count as a plasmon. The lowest zero that is sharp, or has little loss, is the plasmon at 11.65 eV.", "Up to 8 eV, the mean ε₂ of the transitions between bands has local peaks of 30 at 0.8 eV, 42 at 2.2 eV and 18 at 4.4 eV. It is already over 1 at 0.3 eV, the lowest energy that is looked at, so no onset is given. A clear window, in which it stays under 1 just above the plasmon, is looked for only where the plasmon lies under 5 eV.", "Between 0.5 and 5 eV, a small sphere of it in water absorbs with its most prominent peak at 3.78 eV, where its cross-section for each volume is 41 μm² per μm³ and ε is −3.0 + 9.8i. By 5 eV that cross-section has risen further, to 52. The sphere's plasmon needs ε₁ near −3.5 and a small ε₂."]}, "run_times": {"this_property": ["r²SCAN single point with independent-particle optics (4 atoms, 11×11×11 k-mesh, 40 empty bands): 3.2 min on 4 vCPUs (AMD EPYC)."]}}